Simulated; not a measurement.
{"formula": "Mg3Ni5O8", "space_group": "R-3m", "property": "magnetic ground state among collinear orders", "method": {"name": "r²SCAN+U (U = 2.4 eV on Ni)", "program": "dft", "known_error": "On oxides and halides with a U in our tests, it told rightly whether a magnet has a net moment or is an antiferromagnet in 158 of 184, missed measured ordered moments by 0.3 μB on average, and gave an order to 10 of 11 that really have none. Its competing phases and elements may have used one too. Put on one zero, their energies agreed within 0.13 meV per atom in nine of ten, but about one magnetic run in fifty ended in another state."}, "notes": ["The moments are spins alone, and a site's is that within a sphere whose radius is about 0.4 of its atom's shortest bond.", "A label such as Ni1 counts that element's sites, in the structure's order.", "In our tests on oxides of divalent Mn or Ni, the gap in r²SCAN with a U was mostly too narrow, by up to 1.8 eV."], "caution": "Some of these results are doubtful; see the notes after them.", "structure": {"cell": {"a": 5.945, "c": 14.472}, "sites": [["Mg", "9d", 0.5, 0, 0.5], ["Ni", "3a", 0, 0, 0], ["Ni", "3b", 0, 0, 0.5], ["Ni", "9e", 0.5, 0, 0], ["O", "6c", 0, 0, 0.2488], ["O", "18h", 0.1662, 0.8338, 0.0838]], "relaxed_in": "r²SCAN+U (U = 2.4 eV on Ni)", "starting_structure": "a calculated one from the Alexandria database"}, "values": {"magnetic_order": "ferrimagnetic", "kind_of_order_is_decided_in_this_method": true, "net_moment_μB_per_formula_unit": 6.0, "magnetisation_T": 0.47, "site_moments_μB": {"Ni1": 1.65, "Ni2": -1.66, "Ni3": 1.7, "O1": 0.13, "O2": 0.08}, "list_of_orders": [{"order": "the ground state's order (spins opposed in all of the Ni2–Ni3 pairs at 2.96 Å, none of the Ni1–Ni3 pairs at 2.97 Å and all of the Ni1–Ni2 pairs at 4.20 Å)", "energy_meV_per_magnetic_atom": -46}, {"order": "spins opposed in none of the Ni2–Ni3 pairs at 2.96 Å, all of the Ni1–Ni3 pairs at 2.97 Å and all of the Ni1–Ni2 pairs at 4.20 Å", "energy_meV_per_magnetic_atom": -46}, {"order": "spins opposed in 2/3 of the Ni2–Ni3 pairs at 2.96 Å, 1/3 of the Ni1–Ni3 pairs at 2.97 Å and all of the Ni1–Ni2 pairs at 4.20 Å", "energy_meV_per_magnetic_atom": -42}, {"order": "parallel spins", "energy_meV_per_magnetic_atom": 0}]}, "ground_state": {"method": "r²SCAN+U", "program": "dft", "energy_above_hull_meV_per_atom": 9}, "notes_on_the_results": {"notes": ["By their coarse meshes of k-points, the list's energies can be several meV off.", "Spins are opposed in all of the Ni2–Ni3 pairs at 2.96 Å and in none of the Ni1–Ni3 pairs at 2.97 Å. The pairs that O bridges at over 140° are Ni–O–Ni at 4.20 Å (180°), all opposed.", "This is the lowest state found from 11 collinear starts. The list's distances and energies, per Ni, are from rougher runs with fewer k-points, on the structure relaxed from parallel spins. With the full k-points, and relaxed only where that promised a gain, this state lies 47 meV per Ni below parallel spins. Relaxing this order promised next to no gain, so its structure is the one to which the parallel start relaxed. The list leaves out further states, from −42 up."]}}